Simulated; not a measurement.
{"formula": "MgGa", "space_group": "P4/mmm", "property": "electric field gradients and quadrupole couplings", "method": {"name": "r²SCAN", "program": "dft", "known_error": "In our tests on 74 crystals, 83 quadrupole couplings of various elements lay typically 10% from the measured ones, and within 25% four times in five, though small ones can be far off."}, "notes": ["The gradients are for atoms at rest. Vzz is the tensor's principal value of largest size. A coupling is the size of eQVzz/h, for the isotope's tabulated quadrupole moment Q (Stone, IAEA, INDC(NDS)-0833, 2021)."], "caution": "Some of these results are doubtful; see the notes after them.", "values": {"sites": {"Mg": {"Vzz_1e21_V_per_m2": 0.08, "asymmetry": 0.0, "isotope": "25Mg", "quadrupole_coupling_size_MHz": 0.363, "highest_NQR_line_MHz": 0.109}, "Ga": {"Vzz_1e21_V_per_m2": -3.38, "asymmetry": 0.0, "Vzz_axis": "along c", "isotope": "69Ga", "quadrupole_coupling_size_MHz": 14.0, "highest_NQR_line_MHz": 7.0}}}, "structure": {"cell": {"a": 3.012, "c": 4.056}, "sites": [["Mg", "1a", 0, 0, 0], ["Ga", "1d", 0.5, 0.5, 0.5]], "relaxed_in": "r²SCAN", "starting_structure": "a calculated one from the Materials Project"}, "ground_state": {"method": "r²SCAN", "program": "dft", "energy_above_hull_meV_per_atom": 46, "magnetic_order": "none"}, "notes_on_the_results": {"notes": ["By Löwdin's projections, Ga's p orbital along the axis of Vzz holds 1.15 electrons, and the two across it 0.84 each on average. These counts move charge from anions to cations, so they compare only between sites with like neighbours, and to about 0.03 electron. In our tests such counts followed large changes of a gradient, but not always those of about 10%.", "At Mg, a coarser mesh of k-points may change the gradient by up to a quarter, or by 0.04 × 10²¹ V/m² where it is small.", "The remaining notes are on the crystal's structure and ground state.", "The crystal lies 46 meV per atom above another structure of this formula, one built by analogy with a form of CaGa, in space group Cmcm.", "Another structure of this formula, one from the Materials Project in space group I4_1/a, lies 38 meV per atom below the crystal."]}, "run_times": {"this_property": ["r²SCAN single point with electric field gradients, 2 runs (2 atoms): 13 s (10,108 k-points) and 30 s (27,040 k-points) on 4 vCPUs (Intel Xeon).", "r²SCAN single point (2 atoms, 5,632 k-points): 14 s on 4 vCPUs (Intel Xeon).", "Together these used 3.8 vCPU-minutes."]}}